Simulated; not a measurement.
{"material": "amorphous SiO₂/largely crystalline HfO₂ with an oxide layer of 75% In and 25% V", "family": "dipole layers between amorphous silica and largely crystalline hafnia", "design": {"dopant": "In", "codopant": "V", "share": 25}, "added_cations_1e14_per_cm2": {"In": 5.44, "V": 1.81}, "method": "Learned potentials made this structure. NEP89 quenched the two films, and PET-MAD relaxed them, and then, with every mass set to 25 u, melted the middle of the stack at 5000 K, held it at 3200 K for 4.5 ps, cooled it to 1400 K in 9 ps and then to 100 K, and relaxed it. r²SCAN at 500 eV (PAW, Γ point, dipole correction) then relaxed it for up to 12 steps, towards 0.12 eV/Å. Atoms tagged 0 stayed where the potentials put them, and those tagged 2 moved as one body. The undoped stacks' and crystalline oxides' values were calculated beforehand in the DFT code, with the same PAW files. A threshold shift is the vacuum step of a blank, which is the same stack with a layer of HfO₂, less this stack's.", "check_against_measurements": "This method missed its check: for six elements, differences between mean shifts were 0.32 V off, where 0.25 was allowed and predicting no change gives 0.44. That supports a large change's direction, and not its size. The other quantities are unchecked. No measured shift was compared for In. No measured shift was compared for V.", "limits": "There is no silicon channel, gate metal or fixed charge, and the layer was put at the interface by hand. The potentials have no explicit long-range electrostatics. PET-MAD's energies favour large dipoles more than r²SCAN's do, so it probably exaggerates differences between layers. The slab's free faces can set its gap. The melt's height is fixed by an assumed volume for each oxide, which the added thickness mostly repeats.", "note": "This is one small glass. Its step scatters from glass to glass by 0.6 to 1.2 V, depending on the layer, so only the mean of many is a prediction. A state's shares are as the DFT code divides it among the atoms, and another division would give other shares.", "zero_of_the_shifts": "The blank only adds HfO₂ to HfO₂, which should shift nothing, yet its vacuum step lies 0.26 ± 0.05 V from that of the stack with no layer, for an unknown cause. So the zero of these shifts is unsure by about that much, and those from the blank were mostly more negative than the measured ones. This layer's mean shift is negative from the blank and positive from the stack with no layer, so the calculation doesn't show which way it moves a threshold.", "threshold_shift_of_all_cells_V": {"mean": -0.093, "standard_error": 0.066, "cells": 123, "mean_from_the_stack_with_no_layer": 0.174}, "r2SCAN": {"vacuum_step_hafnia_less_silica_eV": -1.786, "slab_gap_eV": 3.055, "highest_filled_state_shares": {"O": 0.95, "Si": 0.0, "Hf": 0.01, "In": 0.04, "V": 0.01}, "lowest_empty_state_shares": {"O": 0.28, "Si": 0.0, "Hf": 0.03, "In": 0.04, "V": 0.64}, "threshold_shift_V": 0.266, "largest_force_left_eV_per_angstrom": 0.091, "dopants": {"In": {"effective_coordination_number": 4.91, "oxygen_bond_angstrom": 2.12, "share_of_its_oxygens_on_Si": 0.16, "share_of_its_oxygens_on_Hf": 0.72}, "V": {"effective_coordination_number": 3.68, "oxygen_bond_angstrom": 1.71, "share_of_its_oxygens_on_Si": 0.12, "share_of_its_oxygens_on_Hf": 0.38}}, "Si_O_Si_bridges": 45, "oxygens_on_one_Si": 6, "O_O_bonds": 0}, "structure_from_the_learned_potentials": {"cell_angstrom": [10.5, 10.5, 30.0], "elements": "O Si O Si O O O Si O O Si Si O O Si Si O Si O Si O O O O O O Si O O Si Si O Si O O O O O O O O O Si O Si Si Si Si O O O O O O O O Si Si O O O O Si Si O O Si O O O O Si O O Hf O Hf O O O O O O O Hf Hf O Hf O O O O O O O O O O O Hf O Hf O O O Hf Hf O Hf O Hf O O O O Hf O O O O O Hf Hf Hf O Hf O Hf O O O O O Hf Hf O Hf Hf Hf O Hf O Hf O In In O O O O O V O O In O In O O In O V O O O In", "tags": "1001101011100111000101100011100111001000000110010111100010001011001111101211211111111112221221112222222121112221222121212221111122212112222111221111111111111111111111", "positions_angstrom": [[3.428, 0.244, 13.272], [8.084, 5.656, 6.848], [2.458, 1.23, 8.044], [0.324, 1.478, 12.248], [4.136, 6.094, 10.151], [4.621, 7.228, 5.753], [2.428, 3.08, 10.094], [8.967, 0.831, 7.432], [4.111, 7.316, 12.359], [6.136, 8.635, 11.041], [2.785, 3.342, 11.644], [7.81, 8.662, 7.049], [7.625, 8.585, 8.683], [8.512, 6.743, 10.951], [3.191, 6.353, 11.45], [6.983, 9.39, 9.898], [8.011, 5.58, 8.476], [2.859, 3.557, 6.015], [8.404, 7.239, 6.521], [8.183, 6.434, 12.516], [5.014, 1.647, 7.491], [8.981, 7.343, 13.594], [9.522, 2.429, 12.112], [6.356, 9.006, 6.418], [0.539, 3.223, 8.213], [4.599, 8.04, 8.216], [5.764, 2.301, 11.581], [9.12, 4.298, 10.376], [6.614, 6.736, 12.78], [5.016, 5.669, 6.167], [3.93, 6.607, 8.643], [8.551, 9.798, 10.532], [1.244, 7.383, 9.476], [2.719, 4.922, 12.068], [9.648, 1.973, 6.484], [4.716, 5.544, 7.745], [0.469, 0.452, 10.998], [10.43, 6.488, 9.2], [6.643, 5.344, 6.083], [5.637, 10.237, 9.006], [2.336, 6.854, 8.4], [2.965, 3.714, 7.626], [6.07, 1.26, 8.638], [7.023, 3.26, 11.881], [5.6, 7.946, 12.422], [10.417, 3.417, 6.694], [4.815, 8.59, 6.687], [8.917, 7.308, 15.201], [9.85, 0.458, 8.727], [10.001, 8.396, 15.77], [4.794, 8.119, 16.896], [1.655, 2.478, 12.44], [1.839, 7.117, 10.974], [3.967, 4.629, 5.42], [7.546, 1.38, 7.99], [0.984, 8.976, 9.292], [4.97, 0.159, 13.611], [3.644, 0.997, 6.902], [3.87, 9.921, 6.472], [9.304, 4.615, 6.463], [4.319, 2.941, 11.943], [1.226, 3.705, 5.711], [9.039, 5.79, 9.721], [8.58, 3.677, 11.786], [8.76, 9.914, 6.644], [3.258, 1.998, 5.655], [10.18, 10.018, 9.946], [5.592, 9.101, 13.582], [5.881, 2.124, 9.976], [8.644, 4.916, 12.846], [8.336, 9.94, 17.338], [2.073, 2.758, 8.579], [5.222, 5.139, 20.694], [3.332, 9.036, 22.758], [4.973, 8.857, 19.099], [8.608, 7.627, 20.88], [1.579, 7.922, 23.044], [1.454, 7.61, 20.905], [5.876, 0.961, 12.49], [2.982, 2.029, 18.717], [1.522, 5.08, 20.529], [8.298, 10.458, 14.843], [4.99, 2.418, 20.81], [4.945, 2.86, 17.305], [3.267, 0.965, 20.442], [3.392, 6.07, 20.502], [5.157, 10.387, 20.46], [10.33, 0.009, 24.146], [8.578, 4.106, 24.573], [5.077, 4.106, 24.58], [3.229, 10.037, 18.733], [8.581, 1.301, 24.522], [1.582, 9.36, 24.57], [6.662, 5.125, 18.55], [5.202, 7.696, 20.91], [0.013, 9.967, 18.969], [10.329, 9.036, 22.757], [8.578, 9.358, 24.572], [5.079, 6.549, 24.523], [3.331, 5.256, 24.149], [10.326, 1.259, 22.562], [3.332, 0.006, 24.149], [1.576, 6.55, 24.515], [8.639, 2.317, 20.997], [1.575, 1.302, 24.519], [10.333, 0.941, 20.415], [10.253, 6.198, 20.496], [3.404, 7.522, 19.178], [6.83, 0.007, 24.149], [3.332, 3.786, 22.758], [8.578, 2.671, 23.047], [8.405, 10.42, 20.372], [6.826, 3.787, 22.759], [3.331, 1.26, 22.567], [5.08, 9.357, 24.576], [1.565, 3.588, 19.09], [6.824, 6.51, 22.567], [1.649, 10.313, 20.764], [6.827, 9.038, 22.757], [1.639, 2.393, 20.878], [10.329, 6.509, 22.562], [8.578, 7.922, 23.046], [6.828, 5.255, 24.151], [1.599, 8.804, 19.271], [8.494, 5.14, 20.598], [0.427, 6.134, 17.196], [9.457, 5.938, 15.897], [4.03, 1.023, 17.119], [1.582, 4.108, 24.572], [3.331, 6.51, 22.565], [5.083, 1.3, 24.525], [5.636, 10.41, 17.793], [8.581, 6.548, 24.516], [5.26, 3.662, 19.147], [6.836, 6.38, 20.416], [10.33, 3.784, 22.757], [5.079, 7.919, 23.048], [1.581, 2.671, 23.045], [10.33, 5.256, 24.146], [10.337, 7.38, 18.797], [6.84, 1.108, 20.516], [6.961, 2.425, 19.009], [5.078, 2.669, 23.049], [6.828, 1.261, 22.565], [8.696, 8.837, 19.067], [6.114, 6.375, 16.924], [5.279, 0.557, 15.19], [10.387, 2.329, 18.947], [0.259, 0.588, 13.56], [6.785, 7.776, 18.788], [7.406, 7.615, 15.79], [9.471, 10.119, 15.985], [2.933, 2.161, 15.751], [4.788, 5.499, 15.712], [3.536, 4.066, 16.207], [1.673, 4.588, 17.057], [1.94, 0.775, 14.604], [2.876, 7.57, 14.813], [10.262, 4.889, 18.69], [8.659, 3.566, 19.233], [3.45, 4.617, 18.985], [3.116, 8.268, 16.203], [0.264, 0.622, 16.193], [1.787, 7.708, 17.252], [2.893, 9.991, 16.067], [6.592, 9.662, 16.019]]}, "structure_after_r2SCAN": {"cell_angstrom": [10.5, 10.5, 30.0], "elements": "O Si O Si O O O Si O O Si Si O O Si Si O Si O Si O O O O O O Si O O Si Si O Si O O O O O O O O O Si O Si Si Si Si O O O O O O O O Si Si O O O O Si Si O O Si O O O O Si O O Hf O Hf O O O O O O O Hf Hf O Hf O O O O O O O O O O O Hf O Hf O O O Hf Hf O Hf O Hf O O O O Hf O O O O O Hf Hf Hf O Hf O Hf O O O O O Hf Hf O Hf Hf Hf O Hf O Hf O In In O O O O O V O O In O In O O In O V O O O In", "tags": "1001101011100111000101100011100111001000000110010111100010001011001111101211211111111112221221112222222121112221222121212221111122212112222111221111111111111111111111", "positions_angstrom": [[3.627, 0.369, 13.301], [8.084, 5.656, 6.848], [2.458, 1.23, 8.044], [0.384, 1.483, 12.311], [4.157, 6.09, 10.144], [4.621, 7.228, 5.753], [2.434, 3.074, 10.098], [8.967, 0.831, 7.432], [4.198, 7.279, 12.37], [6.146, 8.601, 11.01], [2.854, 3.353, 11.628], [7.81, 8.662, 7.049], [7.625, 8.585, 8.683], [8.505, 6.732, 10.925], [3.236, 6.364, 11.45], [6.984, 9.389, 9.892], [8.011, 5.58, 8.476], [2.859, 3.557, 6.015], [8.404, 7.239, 6.521], [8.29, 6.484, 12.517], [5.014, 1.647, 7.491], [9.223, 7.436, 13.433], [9.61, 2.473, 12.202], [6.356, 9.006, 6.418], [0.539, 3.223, 8.213], [4.599, 8.04, 8.216], [5.853, 2.354, 11.547], [9.191, 4.303, 10.393], [6.741, 6.809, 12.852], [5.016, 5.669, 6.167], [3.93, 6.607, 8.643], [8.55, 9.8, 10.532], [1.25, 7.382, 9.481], [2.765, 4.925, 12.067], [9.648, 1.973, 6.484], [4.716, 5.544, 7.745], [0.434, 0.438, 11.067], [10.43, 6.488, 9.2], [6.643, 5.344, 6.083], [5.637, 10.237, 9.006], [2.336, 6.854, 8.4], [2.965, 3.714, 7.626], [6.07, 1.26, 8.638], [7.1, 3.323, 11.866], [5.675, 7.955, 12.431], [10.417, 3.417, 6.694], [4.815, 8.59, 6.687], [9.387, 7.722, 15.012], [9.85, 0.458, 8.727], [10.38, 8.985, 15.214], [5.278, 8.476, 16.849], [1.758, 2.46, 12.462], [1.877, 7.121, 10.974], [3.967, 4.629, 5.42], [7.546, 1.38, 7.99], [0.984, 8.976, 9.292], [5.178, 0.221, 13.579], [3.644, 0.997, 6.902], [3.87, 9.921, 6.472], [9.304, 4.615, 6.463], [4.396, 2.971, 11.914], [1.226, 3.705, 5.711], [9.049, 5.781, 9.714], [8.664, 3.717, 11.824], [8.76, 9.914, 6.644], [3.258, 1.998, 5.655], [10.176, 10.025, 9.957], [5.709, 9.156, 13.526], [5.924, 2.166, 9.948], [8.737, 4.964, 12.873], [8.96, 10.177, 17.111], [2.073, 2.758, 8.579], [5.805, 5.443, 20.642], [3.903, 9.324, 22.705], [5.516, 9.169, 19.061], [9.168, 7.945, 20.811], [2.151, 8.209, 22.991], [2.007, 7.907, 20.864], [6.033, 0.999, 12.411], [3.458, 2.292, 18.645], [2.071, 5.392, 20.466], [8.531, 11.231, 14.858], [5.552, 2.725, 20.733], [5.44, 3.137, 17.263], [3.82, 1.272, 20.392], [3.958, 6.353, 20.454], [5.709, 10.687, 20.427], [10.902, 0.296, 24.094], [9.15, 4.394, 24.52], [5.649, 4.393, 24.527], [3.781, 10.324, 18.706], [9.153, 1.588, 24.469], [2.153, 9.648, 24.518], [7.192, 5.487, 18.466], [5.774, 8.002, 20.85], [0.574, 10.267, 18.926], [10.9, 9.324, 22.704], [9.15, 9.646, 24.52], [5.65, 6.836, 24.47], [3.902, 5.544, 24.096], [10.898, 1.546, 22.509], [3.903, 0.293, 24.096], [2.148, 6.838, 24.463], [9.194, 2.608, 20.942], [2.147, 1.589, 24.466], [10.88, 1.227, 20.363], [10.796, 6.498, 20.449], [3.959, 7.806, 19.134], [7.401, 0.294, 24.096], [3.904, 4.074, 22.705], [9.149, 2.958, 22.994], [8.93, 10.727, 20.228], [7.397, 4.075, 22.706], [3.903, 1.547, 22.514], [5.652, 9.645, 24.523], [2.125, 3.886, 19.046], [7.396, 6.798, 22.514], [2.209, 10.614, 20.725], [7.398, 9.325, 22.704], [2.222, 2.702, 20.84], [10.901, 6.796, 22.51], [9.15, 8.209, 22.994], [7.4, 5.543, 24.098], [2.151, 9.106, 19.251], [9.039, 5.436, 20.528], [0.986, 6.416, 17.155], [10.062, 6.477, 15.823], [4.497, 1.316, 17.055], [2.154, 4.396, 24.52], [3.902, 6.797, 22.512], [5.654, 1.588, 24.472], [6.17, 10.785, 17.777], [9.152, 6.835, 24.464], [5.852, 3.996, 19.075], [7.404, 6.705, 20.348], [10.902, 4.072, 22.704], [5.651, 8.207, 22.995], [2.153, 2.958, 22.992], [10.902, 5.544, 24.093], [10.883, 7.666, 18.747], [7.379, 1.417, 20.451], [7.525, 2.75, 18.946], [5.65, 2.957, 22.996], [7.4, 1.549, 22.512], [9.257, 9.156, 18.905], [6.638, 6.746, 16.829], [5.602, 0.674, 15.116], [10.958, 2.614, 18.921], [0.459, 0.65, 13.674], [7.331, 8.12, 18.703], [7.901, 7.999, 15.686], [9.906, 10.683, 15.644], [3.442, 2.466, 15.644], [5.344, 5.793, 15.654], [4.088, 4.358, 16.128], [2.242, 4.881, 17.016], [2.251, 1.128, 14.6], [3.327, 7.908, 14.809], [10.816, 5.174, 18.637], [9.237, 3.849, 19.17], [4.011, 4.888, 18.968], [3.583, 8.623, 16.186], [0.619, 1.222, 16.118], [2.277, 8.015, 17.228], [3.229, 10.326, 16.096], [7.101, 10.034, 16.024]]}, "run_times": ["melt and quench of 2 cells with the learned potential PET-MAD, 64 runs (166 atoms): 2,128 to 5,548 s each on 4 vCPUs (AMD EPYC, Intel Xeon).", "r²SCAN relaxation, 127 runs (166 atoms): 118 to 1,987 s each on 16 vCPUs (AMD EPYC, Intel Xeon).", "HSE06 single point, 4 runs (166 atoms): 522 to 996 s each on 16 vCPUs (AMD EPYC, Intel Xeon)."]}